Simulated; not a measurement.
{"formula": "Sr2ZnSbAs", "space_group": "Cmc2_1", "property": "Mössbauer parameters", "of": {"nucleus": "121Sb"}, "method": {"name": "r²SCAN+rVV10", "program": "dft", "known_error": "In our tests its isomer shifts missed 16 measured ones by 0.5 mm/s on average, and its quadrupole couplings missed 83 measured ones of various elements, three of them Sb's, by 10% in the median."}, "notes": ["The parameters are for atoms at rest. Velocities are for the γ ray of 37.13 keV. The coupling is eQVzz, for the ground level's tabulated quadrupole moment Q of −543 mb (Stone, IAEA, INDC(NDS)-0833, 2021).", "The isomer shift is against InSb, from the density at the nucleus by a straight line that is fitted to the measured shifts of 16 sites. In our tests that line put InSb itself at +0.47 mm/s, and not at zero. How well it ranks similar crystals hasn't been tested.", "Spin–orbit coupling is left out, which can move the gradients at and beside Sb. In our tests it moved some heavy elements' by next to nothing, and Bi's in Bi₂Se₃ by over half."], "caution": "The crystal's structure or ground state is in some doubt; see the notes after the results.", "values": {"sites": {"Sb": {"isomer_shift_mm_per_s": 1.24, "quadrupole_coupling_mm_per_s": 4.35, "Vzz_1e21_V_per_m2": -9.91, "asymmetry": 0.71, "Vzz_axis": "at 87° to its shortest bond (to Zn)"}}}, "structure": {"cell": {"a": 4.412, "b": 18.491, "c": 7.268}, "sites": [["Sr", "4a", 0, 0.0122, 0], ["Sr", "4a", 0, 0.1946, 0.2496], ["Zn", "4a", 0, 0.3747, 0.0809], ["Sb", "4a", 0, 0.1657, 0.7494], ["As", "4a", 0, 0.428, 0.7753]], "relaxed_in": "r²SCAN+rVV10", "starting_structure": "a calculated one, made by putting other elements into a structure from the Materials Project or the Crystallography Open Database and relaxing it with the learned potential PET-OMat"}, "ground_state": {"method": "r²SCAN+rVV10", "program": "dft", "energy_above_hull_meV_per_atom": 2, "magnetic_order": "none"}, "notes_on_the_results": {"notes": ["By Löwdin's projections, Sb's valence shell holds 1.58 s and 4.22 p electrons, of which the p orbital along the axis of Vzz holds 1.46 electrons, and the two across it 1.38 each on average. These counts move charge from anions to cations, so they compare only between sites with like neighbours, and to about 0.03 electron. In our tests an imbalance of under 0.2 electron followed the gradient poorly. In a few test crystals an s electron was worth about −19 mm/s of shift, and a p electron +1.", "The remaining notes are on the crystal's structure and ground state.", "In r²SCAN+rVV10, a gap as narrow as this crystal's is often half the real one, or less."]}, "run_times": {"this_property": ["r²SCAN+rVV10 single point with electric field gradients (10 atoms, 120 k-points): 33 s on 4 vCPUs (AMD EPYC).", "r²SCAN+rVV10 single point (10 atoms, 120 k-points): 44 s on 4 vCPUs (AMD EPYC).", "Together these used 5.1 vCPU-minutes."]}}